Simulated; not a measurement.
{"formula": "BaMo2O3(PO4)(P2O7)", "space_group": "Cc", "property": "band gap and magnetic moments under pressure", "method": {"name": "r²SCAN+U (U = 2.7 eV on Mo), from cells of slightly less and more volume with the shape and atoms relaxed, at 0 K", "program": "dft", "known_error": "In our tests of r²SCAN on nine mostly stiff crystals without moments, the gap's dE/d ln V was on average 1.0 eV from the measured one and its dE/dP 7 meV per GPa, though a soft crystal's error per GPa can be many times that, and those tests say nothing of a magnet's slopes."}, "notes": ["The remaining notes are on the crystal's structure and ground state.", "The gap in r²SCAN+U may be too narrow, but a U on Mo or W can also open a gap in a crystal that is really a metal.", "r²SCAN+U can choose the wrong magnetic order, or give one to a crystal that really has none.", "A U can give moments to a compound with one d electron that really has none, as it does the metal SrVO₃, and VO₂, whose ions really pair."], "caution": "Some of these results are doubtful; see the notes after them.", "structure": {"cell": {"a": 13.123, "b": 9.698, "c": 8.673, "beta": 99.54}, "sites": [["Ba", "4a", -0.0013, 0.0434, -0.0025], ["Mo", "4a", 0.1529, 0.3326, 0.3436], ["Mo", "4a", 0.348, 0.1506, 0.1687], ["P", "4a", 0.0087, 0.4313, 0.0031], ["P", "4a", 0.2207, 0.1146, 0.8079], ["P", "4a", 0.2842, 0.3926, 0.6966], ["O", "4a", 0.0552, 0.3327, 0.1376], ["O", "4a", 0.0812, 0.2284, 0.439], ["O", "4a", 0.0913, 0.4945, 0.9192], ["O", "4a", 0.1135, 0.0629, 0.7481], ["O", "4a", 0.2225, 0.2758, 0.7703], ["O", "4a", 0.2284, 0.4773, 0.2275], ["O", "4a", 0.2327, 0.2062, 0.2717], ["O", "4a", 0.2352, 0.1093, 0.9882], ["O", "4a", 0.2699, 0.3644, 0.5184], ["O", "4a", 0.3095, 0.0498, 0.7436], ["O", "4a", 0.3829, 0.3087, 0.1152], ["O", "4a", 0.3976, 0.394, 0.7585], ["O", "4a", 0.4402, 0.1632, 0.3872], ["O", "4a", 0.4511, 0.046, 0.0705]], "relaxed_in": "r²SCAN+U (U = 2.7 eV on Mo)", "starting_structure": "a calculated one from the Materials Project"}, "values": {"gap_slope_with_pressure_meV_per_GPa": -10.3, "gap_slope_with_log_volume_eV": 0.58, "least_direct_gap_slope_with_log_volume_eV": 0.58, "log_moment_slope_with_log_volume": 0.02, "hydrostatic_bulk_modulus_GPa": 56.6}, "ground_state": {"method": "r²SCAN+U", "program": "dft", "energy_above_hull_meV_per_atom": 0, "band_gap_eV": 1.58, "magnetic_order": "ferromagnetic", "kind_of_order_is_decided_in_this_method": false}, "notes_on_the_results": {"notes": ["With 2% less and more volume (steps of 0.02 in ln V), and the shape and atoms relaxed, in the same magnetic order, the pressure changes by +1.20 and −1.06 GPa, which is a bulk modulus of 56.6 GPa. Each 1% of volume changes a by 0.41%, b by 0.38% and c by 0.23%, and the angles too.", "The r²SCAN+U gap changes by −10 meV when squeezed and by +13 meV when stretched, so dE/d ln V is 0.58 eV and dE/dP is −10.3 meV per GPa.", "The gap stays direct, so the least direct gap has nearly the same slope.", "The integral of the spin density's size, which is 0.07 μB per atom, changes by −0.09% when squeezed and by −0.02% when stretched, so d ln m/d ln V is 0.02. The net moment doesn't change.", "A slope of under 1 eV in the volume is within the method's error, so even its sign is unsure.", "The remaining notes are on the crystal's structure and ground state.", "The magnetic order is undecided, since the lowest states are too close to rank with confidence.", "The gap depends on the order: in r²SCAN+U and on the same k-points, another state, with opposed spins and no net moment, has a gap that is 0.20 eV wider."]}, "run_times": {"this_property": ["r²SCAN+U relaxation in a fixed cell, 9 runs (40 atoms, 84 k-points, spin-polarised): from 3.6 min (5 steps) to 6.9 min (9 steps) on 16 vCPUs (AMD EPYC), summing to 43 min.", "r²SCAN+U single point with band energies, 3 runs (40 atoms, 84 k-points, spin-polarised): from 86 s to 2.9 min (both of those: bands at 36 k-points) on 16 vCPUs (AMD EPYC), summing to 6.4 min.", "Together these used 13 vCPU-hours."]}}